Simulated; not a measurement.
{"formula": "TmVO3", "space_group": "Pnma", "property": "magnetic ordering temperature, exchange couplings and magnons", "method": {"name": "r²SCAN linear response, with a classical Monte Carlo", "program": "Our DFT code and UppASD 6.0.2"}, "notes": ["The spins are turned slightly, with all the electrons free to relax, and the energy is mapped on E = −Σ J e·e over pairs of unit vectors, so a positive J favours parallel spins.", "The magnons are from linear spin-wave theory without anisotropy.", "The response leaves out the U with which the crystal was relaxed.", "The Curie–Weiss temperature is much rougher than an ordering temperature, and can have the wrong sign where couplings compete.", "A coupling's neighbours are the number of such pairs that an atom of its first site has, on average.", "With the same couplings, quantum spins S would have mean-field and Curie–Weiss temperatures (S + 1)/S times as large as these classical ones.", "The remaining notes are on the crystal's structure and ground state.", "Tm is calculated as trivalent, with its 4f electrons held in the core, so their moment and levels are left out. Its PAW file is pslibrary's, regenerated with an added f projector that was set by agreement with VASP.", "Tm's empty 4f level may really lie below the conduction band, and narrow the gap.", "In our tests on oxides, the gap in r²SCAN with a U missed measured ones by 0.5 eV on average, and was about as often too wide as too narrow.", "r²SCAN+U can choose the wrong magnetic order, or give one to a crystal that really has none."], "values": {"neel_temperature_without_4f_moments_K": 75, "mean_field_temperature_without_4f_moments_K": 106, "curie_weiss_temperature_without_4f_moments_K": -112, "model_keeps_the_order": true, "magnon_bandwidth_meV": 32, "fastest_magnon_speed_km_per_s": 12, "slowest_magnon_speed_km_per_s": 8.0, "mean_spins_with_what_they_induce_μB": {"V": 1.9}, "chief_couplings": [{"pair": "V–V", "distance_Å": 3.74, "neighbours": 2, "spins": "opposed", "J_meV": -5.08}, {"pair": "V–V", "distance_Å": 3.82, "neighbours": 4, "spins": "opposed", "J_meV": -4.5}, {"pair": "V–V", "distance_Å": 5.22, "neighbours": 2, "spins": "parallel", "J_meV": -0.18}, {"pair": "V–V", "distance_Å": 5.35, "neighbours": 4, "spins": "parallel", "J_meV": 0.22}, {"pair": "V–V", "distance_Å": 5.35, "neighbours": 4, "spins": "parallel", "J_meV": -0.06}, {"pair": "V–V", "distance_Å": 5.57, "neighbours": 2, "spins": "parallel", "J_meV": -0.91}, {"pair": "V–V", "distance_Å": 7.49, "neighbours": 2, "spins": "parallel", "J_meV": 0.36}, {"pair": "V–V", "distance_Å": 7.63, "neighbours": 2, "spins": "parallel", "J_meV": 0.37}, {"pair": "V–V", "distance_Å": 7.63, "neighbours": 2, "spins": "parallel", "J_meV": -0.32}]}, "structure": {"cell": {"a": 5.566, "b": 7.488, "c": 5.223}, "sites": [["Tm", "4c", 0.0742, 0.25, 0.4745], ["V", "4a", 0, 0, 0], ["O", "4c", 0.4556, 0.25, 0.6237], ["O", "8d", 0.1991, 0.5622, 0.6826]], "relaxed_in": "r²SCAN+U (U = 1 eV on V)", "starting_structure": "a calculated one from the Materials Project"}, "ground_state": {"method": "r²SCAN+U", "program": "our DFT code", "energy_above_hull_meV_per_atom": 0, "magnetic_order_without_4f_moments": "antiferromagnetic"}, "notes_on_the_results": {"notes": ["In this calculation it is an insulator. The 4f spins of Tm are left out, since those electrons are held in the core. So these results are for the other spins alone. In the real crystal the 4f spins couple to those, which can change the order, its temperature and its magnons, most where the other spins' own couplings are weak.", "All of one atom's couplings add up to: V +27.5 meV. In such a sum each counts as positive where it favours this order. The model fades them out between 7 and 14 Å, and each sum is of the faded ones, though the chief couplings are given whole. In the model, parallel spins lie 28 meV per spin above this order, with the structure held.", "In the model this order is stable against every small turn, so no spiral, canting or other order lies lower.", "The response is on a k-mesh of 180 points, with a smearing of 0.05 eV."]}, "run_times": {"this_property": ["Our DFT code, r²SCAN single point (20 atoms, 72 k-points, spin-polarised, light settings): 12 s on 16 vCPUs (AMD EPYC).", "Our DFT code, r²SCAN single point with exchange couplings (20 atoms, 180 k-points, spin-polarised): 3.2 min on 16 vCPUs (Intel Xeon).", "UppASD, classical Heisenberg Monte Carlo temperature scan with the model's ground state and spin waves (4 spins and 428 couplings per cell, supercells of some thousands of spins): 1.8 min on 2 vCPUs (AMD EPYC).", "Together these used 58 vCPU-minutes."]}}